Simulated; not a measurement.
{"formula": "LaMnGa3", "space_group": "I-4m2", "property": "orbital make-up of the electronic states", "method": {"name": "r²SCAN, with Löwdin's projections of the states", "program": "our DFT code", "known_error": "In our tests on 61 crystals, our DFT code and VASP agreed within 0.05 eV on a centre and 1 point on a share nine times in ten, but another choice of orbitals often changes a share by 10 to 60% of itself, and typically moves a centre by 0.1 eV, or by 0.3 for an early metal's d and 0.7 for a metal's p."}, "notes": ["Our DFT code projects the states on free atoms' orbitals, made orthogonal by Löwdin's method, and our own script averages over energy, so counts and shares are approximate.", "A shell's centre is the mean energy of the middle 80% of its filled states, over all its element's atoms, and its marks are the means around their 10% and 90% points. Its count includes its share of the bonds, so a formally empty shell has one too.", "Energies are from the Fermi level, and states are counted down to −12 eV, or −17 for La 5d, Ga 4s and Ga 4p. A shell may have gaps between its marks, so its centre is a mean and needn't be a level. Weight in a distant band can pull a mark far out, and the centre too.", "Densities of states are of both spins, and are converged to about 5%, except beside narrow peaks and in dips. Those at the Fermi level are averaged over about 0.1 eV, so beside a steep edge they take in its tail.", "The rest of the states lies in shells that aren't named, such as most elements' outer s, or in no orbital, as between the atoms. Most metals' empty p shells aren't projected on, so their neighbours' counts and shares take in part of that weight.", "The d shell of La is wide enough to take in part of the neighbours' states, so its weight in the filled states and at the Fermi level can be too high.", "The f shell of La is empty in the free atom, so its count is mixed in from other states, and its weight in the filled states and at the Fermi level depends much on the projection.", "The remaining notes are on the crystal's structure and ground state.", "r²SCAN can give a metal moments that are too large, or that the real one lacks, and can choose the wrong order."], "structure": {"cell": {"a": 4.268, "c": 10.99}, "sites": [["La", "2a", 0, 0, 0], ["Mn", "2c", 0, 0.5, 0.25], ["Ga", "2d", 0, 0.5, 0.75], ["Ga", "4e", 0, 0, 0.3848]], "relaxed_in": "r²SCAN", "starting_structure": "a calculated one from the Alexandria database"}, "values": {"filled_shells": {"La 5d": {"electrons_per_atom": 2.2, "centre_eV": -2.3, "lower_mark_eV": -7.1, "upper_mark_eV": -0.4}, "La 4f": {"electrons_per_atom": 0.2, "centre_eV": -1.59, "lower_mark_eV": -4.8, "upper_mark_eV": -0.2}, "Mn 3d": {"electrons_per_atom": 5.5, "centre_eV": -3.21, "lower_mark_eV": -4.2, "upper_mark_eV": -1.3}, "Ga 4s": {"electrons_per_atom": 1.0, "centre_eV": -6.94, "lower_mark_eV": -9.3, "upper_mark_eV": -2.8}, "Ga 4p": {"electrons_per_atom": 2.3, "centre_eV": -3.0, "lower_mark_eV": -7.3, "upper_mark_eV": -0.8}}, "states_at_the_fermi_level_per_eV_per_atom": 0.36, "mean_states_per_eV_per_atom_in_ranges_from_the_fermi_level": {"−1.5 to 0 eV": 0.5, "−0.3 to 0 eV": 0.37, "0 to 0.3 eV": 0.34, "0 to 1.5 eV": 0.57}, "shares_at_the_fermi_level_percent": {"Ga 4p": 31, "La 5d": 30, "Mn 3d": 23, "Ga 4s": 6, "La 4f": 4, "the rest": 6}, "states_at_the_fermi_level_per_eV_per_atom_of_its_element": {"La 5d": 0.55, "La 4f": 0.079, "Mn 3d": 0.42, "Ga 4s": 0.035, "Ga 4p": 0.19}}, "ground_state": {"method": "r²SCAN", "program": "our DFT code", "energy_above_hull_meV_per_atom": 7, "magnetic_order": "ferromagnetic"}, "notes_on_the_results": {"notes": ["Within 1.5 eV of the Fermi level the density of states, per eV and atom and averaged over about 0.1 eV, is highest (1.12) at the upper end of that range. Within 1.5 eV of the Fermi level it is lowest (0.31) at +0.50 eV."]}, "run_times": {"this_property": ["Our DFT code, r²SCAN single point with density of states (5 atoms, 9×9×9 k-mesh, 17×17×17 k-mesh for the density of states, spin-polarised): 46 s on 16 vCPUs (AMD EPYC)."]}}